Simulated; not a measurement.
{"formula": "Y3Cu4Ge2Si2", "space_group": "Immm", "property": "electric field gradients and quadrupole couplings", "method": {"name": "r²SCAN", "program": "dft", "known_error": "In our tests on 74 crystals, 83 quadrupole couplings of various elements lay typically 10% from the measured ones, and within 25% four times in five, though small ones can be far off."}, "notes": ["The gradients are for atoms at rest. Vzz is the tensor's principal value of largest size. A coupling is the size of eQVzz/h, for the isotope's tabulated quadrupole moment Q (Stone, IAEA, INDC(NDS)-0833, 2021). A site's number counts its element's sites in the structure's order."], "caution": "Some of these results are doubtful; see the notes after them.", "values": {"sites": {"Y1": {"Vzz_1e21_V_per_m2": -3.23, "asymmetry": 0.92}, "Y2": {"Vzz_1e21_V_per_m2": 3.62, "asymmetry": 0.13}, "Cu": {"Vzz_1e21_V_per_m2": -1.82, "asymmetry": 0.53, "Vzz_axis": "towards a neighbouring Cu", "isotope": "63Cu", "quadrupole_coupling_size_MHz": 9.69, "highest_NQR_line_MHz": 5.07}, "Ge": {"Vzz_1e21_V_per_m2": 7.68, "asymmetry": 0.89, "isotope": "73Ge", "quadrupole_coupling_size_MHz": 36.4, "highest_NQR_line_MHz": 5.66}, "Si": {"Vzz_1e21_V_per_m2": 2.79, "asymmetry": 0.73}}}, "structure": {"cell": {"a": 4.133, "b": 6.577, "c": 13.806}, "sites": [["Y", "2a", 0, 0, 0], ["Y", "4j", 0.5, 0, 0.3698], ["Cu", "8l", 0, 0.3106, 0.3256], ["Ge", "4h", 0, 0.1919, 0.5], ["Si", "4i", 0, 0, 0.2166]], "relaxed_in": "r²SCAN", "starting_structure": "a calculated one from the Open Quantum Materials Database"}, "ground_state": {"method": "r²SCAN", "program": "dft", "energy_above_hull_meV_per_atom": 14, "magnetic_order": "none"}, "notes_on_the_results": {"notes": ["By Löwdin's projections, Cu's d orbitals hold 9.70 electrons, and dxy + dx²−y² − (dxz + dyz)/2 − dz² is +0.01, with z along the axis of Vzz. These counts move charge from anions to cations, so they compare only between sites with like neighbours, and to about 0.03 electron. A positive imbalance makes Vzz more positive, but uneven p orbitals, which aren't counted, often outweigh it.", "At Y1, Y2, Ge and Si, a coarser mesh of k-points may change the gradient by up to a quarter, or by 0.04 × 10²¹ V/m² where it is small.", "Where the asymmetry is near 1, Vzz's sign and axis say little."]}, "run_times": {"this_property": ["r²SCAN single point with electric field gradients (11 atoms, 1,024 k-points): 17 s on 16 vCPUs (AMD EPYC).", "r²SCAN single point with electric field gradients (11 atoms, 480 k-points): 28 s on 4 vCPUs (AMD EPYC).", "r²SCAN single point (11 atoms, 480 k-points): 40 s on 4 vCPUs (AMD EPYC).", "Together these used 9.1 vCPU-minutes."]}}